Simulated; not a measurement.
{"material": "amorphous Zr₀.₈Sm₀.₂O₁.₃₈N₀.₃₅ on 4H-SiC", "family": "amorphous insulators on GaN and silicon carbide", "design": {"channel": "4H-SiC", "host": "Zr", "guest": "Sm", "share": 0.2, "nitrogen": 0.2}, "what": "band alignment of amorphous Zr₀.₈Sm₀.₂O₁.₃₈N₀.₃₅ on 4H-SiC(0001)", "method": "The line-up is the mean of 10 stacks in r²SCAN, and the insulator's edges are the median of 6 vibrating cells in dielectric-dependent PBE0. All were quenched with the learned potential PET-MAD. The channel's edges are HSE06's, with spin–orbit coupling. The code is our DFT code, but for the channel's lattice and spin–orbit shift and the permittivity, which are VASP's. The interfaces are abrupt, with no interlayer. A stack has a gap if r²SCAN gives it over 0.3 eV at its one k-point. The others are averaged in, and the barriers are unsound if they are the majority. The optical permittivity is from r²SCAN in VASP.", "check_against_measurements": {"summary": "Barriers for holes were compared with 18 photoemission values from three groups, mostly of simple oxides on GaN. A change of insulator within one group's values was 0.63 eV off, against 1.03 eV for predicting no change, but among the metal oxides alone it was hardly better than predicting no change. Barriers for electrons failed the same check (1.6 eV off, no better than no change), and oxynitrides, the interface's own dipole and the other properties are unchecked.", "properties": {"barrier for holes": {"bar": "missed, with an error in a change of 0.63 eV, where 0.5 was allowed and predicting no change gives 1.03", "least_change_taken_as_resolved": "0.65 eV"}}, "failed": {"barrier for electrons": "an error in a change of 1.63 eV, against a bar of 0.50 and 1.60 for predicting no change"}}, "known_limit": "Against 12 measured cases on GaN and SiC, ten of this method's conduction edges were within about 0.8 eV, as often high as low. MgO's was about 3 eV too low, and that of an oxide of Al and Ti 1.5 eV too high. So a change in the barrier for electrons between insulators was no better than predicting none. Where our DFT code holds a lanthanide's 4f shell in the core, it uses pslibrary's PAW files with an added f projector. That projector was set by agreement with VASP, so a repeat in VASP isn't wholly independent.", "caveats": ["The learned potential treated Sm as Y. DFT has Sm with its 4f shell in the core, so the edges leave out any 4f levels.", "By our own rule, a cell is partly crystallised if its cations' strongest Bragg peak is over half a perfect crystal's. Glassy ones have 0.15 to 0.4 of it, and some lie between.", "The hybrid's gaps of these glasses can miss those of real films by about 2 eV either way. Silica's is 9.9 eV against a measured 8.9 (Afanas'ev and Stesmans, 2000), and MgO's barriers on GaN are 2.3 eV for holes and 0.1 for electrons, against a measured 1.2 and 2.8 (Supardan and colleagues, 2019)."], "percent_of_stacks_with_a_gap": 100.0, "channel_gap_ev": 3.137, "values": {"electron_barrier_ev": -0.176, "hole_barrier_ev": 1.225, "insulator_gap_ev": 4.186, "density_g_cm3": 5.705, "optical_permittivity": 5.038}, "standard_errors_of_sampling": {"electron_barrier_ev": 0.132, "hole_barrier_ev": 0.075, "insulator_gap_ev": 0.115, "density_g_cm3": 0.049, "optical_permittivity": 0.061}, "partly_crystallised_but_counted_with_the_rest": {"stacks": "2 of 10", "cells_of_the_glass": "0 of 6"}, "definitions": "The barrier for holes is the channel's valence edge less the insulator's, and that for electrons is the insulator's conduction edge less the channel's. By our own rule, the glass's valence edge passes over one filled level for every 20 anions, which in oxides usually puts it 0.2 to 0.7 eV under the highest, and with nitrogen can put it further. Its conduction edge passes over up to as many empty levels that are spread over fewer than ten atoms.", "run_times": ["r²SCAN and HSE06 on the channel's crystal in our DFT code (8 atoms): 8 s on 16 vCPUs (Intel Xeon).", "melt, quench and vibrations of the glass with PET-MAD, 6 runs (101 atoms): 1,404 to 2,249 s each on 4 vCPUs (AMD EPYC, Intel Xeon).", "r²SCAN relaxation of the glass in our DFT code, 6 runs (101 atoms): 191 to 884 s each on 16 vCPUs (AMD EPYC, Intel Xeon).", "levels of the glass in our DFT code, once with HSE06 and twice with dielectric-dependent PBE0, 6 runs (101 atoms): 217 to 870 s each on 16 vCPUs (AMD EPYC, Intel Xeon).", "melt and quench of the insulator on the channel with PET-MAD, 10 runs (274 atoms): 856 to 3,423 s each on 16 vCPUs (AMD EPYC, Intel Xeon).", "r²SCAN relaxation of the stack in our DFT code, 10 runs (370 atoms): 209 to 352 s each on 16 vCPUs (AMD EPYC)."]}